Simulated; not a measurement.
{"formula": "CuSbS2", "space_group": "Pnma", "property": "relaxed structure and ground state", "method": {"name": "PBE", "program": "dft", "in_general": "The crystal is relaxed with density functional theory in a plane-wave PAW code, using PBE, a GGA functional, with spin. DFT starts from a learned potential's guess (PET-MAD or PET-OMat) where that lies near the starting structure, and from the starting structure too where the guess goes far. A few collinear magnetic orders are tried wherever a moment survives, and the relaxation keeps the starting symmetry unless such an order lowers it. All this is at 0 K, for perfectly ordered crystals, without zero-point energy, spin–orbit coupling, a Hubbard U or long-range dispersion forces."}, "values": {"volume_Å3_per_atom": 21.32, "density_g_per_cm3": 4.86, "formation_energy_eV_per_atom": -0.253, "band_gap_eV": 0.77, "least_direct_gap_eV": 0.83, "magnetic_order": "none"}, "structure": {"cell": {"a": 6.139, "b": 3.833, "c": 14.5}, "sites": [["Cu", "4c", 0.2525, 0.25, 0.172], ["Sb", "4c", 0.2679, 0.25, 0.9365], ["S", "4c", 0.1264, 0.25, 0.3221], ["S", "4c", 0.3719, 0.25, 0.5975]], "relaxed_in": "PBE", "starting_structure": "a measured one from the Crystallography Open Database", "before_relaxation": {"space_group": "Pnma", "cell": {"a": 6.016, "b": 3.797, "c": 14.499}, "sites": [["Cu", "4c", 0.2463, 0.25, 0.1721], ["Sb", "4c", 0.2755, 0.25, 0.9364], ["S", "4c", 0.131, 0.25, 0.3213], ["S", "4c", 0.376, 0.25, 0.596]]}}, "measured": ["Measured at an unlisted temperature: a = 6.016 Å, b = 3.797 Å and c = 14.499 Å (Razmara et al., Mineralogical Magazine, 1997; COD 9009503). The relaxed volume is 3.0% larger. In the measured cell, the relaxed fractional coordinates put every atom within 0.05 Å of its measured place."], "notes_on_the_results": {"notes": ["Relaxed CuSbS₂: space group Pnma, 16 atoms in the primitive cell, 21.32 Å³ per atom, 4.86 g/cm³", "Neighbours: Cu has 4 S (1 at 2.30, 1 at 2.31 and 2 at 2.33 Å) [CuS₄ tetrahedron]. Sb has 5 S (1 at 2.48, 2 at 2.62 and 2 at 3.14 Å) [SbS₃ trigonal pyramid; 1 more S at 3.74 Å]. S1 has 2 Cu at 2.30 and 2.31 Å (112° apart) and 2 Sb at 2.62 Å. S2 has 2 Cu at 2.33 Å and 3 Sb (1 at 2.48 and 2 at 3.14 Å). The shortest Cu–Sb distance is 3.42 Å, Cu–Cu 3.81 Å and Sb–Sb 3.83 Å.", "The strongest bonds, judged by their lengths, form layers, and the shortest contact between those is Sb–S at 3.14 Å. The longer bonds between the layers would make it count as three-dimensional if all were about 0.1 Å shorter, so calling it layered says little about how firmly the layers hold.", "Formation energy: −0.253 eV per atom, from fcc Cu (space group Fm-3m), rhombohedral Sb (space group R-3m) and orthorhombic S₈ (space group Fddd).", "Magnetism: no moments survive from a start with parallel spins.", "Band gap (PBE): 0.77 eV, indirect, from Γ to a point near k = (0.5, 0.46, 0.5). The least direct gap is 0.83 eV, at a point near k = (0.13, 0, 0). Here k is in the reciprocal axes of the conventional cell."]}, "run_times": {"this_calculation": ["PBE single point, 2 runs (16 atoms): 13 s (128 k-points) and 23 s (24 k-points, spin-polarised) on 4 vCPUs (AMD EPYC).", "PBE relaxation (16 atoms, 56 k-points, 14 steps): 84 s on 4 vCPUs (AMD EPYC).", "PBE relaxation (16 atoms, 112 k-points, 2 steps): 8 s on 16 vCPUs (AMD EPYC).", "PBE single point with band energies (16 atoms, 80 k-points, bands at 103 k-points): 9 s on 16 vCPUs (AMD EPYC).", "PBE single point with band energies, 2 runs (16 atoms, 80 k-points): 13 s (bands at 23 k-points) and 18 s (bands at 28 k-points) on 4 vCPUs (AMD EPYC).", "Together these used 15 vCPU-minutes."]}}